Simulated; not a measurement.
{"formula": "BaMoO4", "space_group": "I4_1/a", "property": "the optical frequencies, with the atoms that move in each", "method": {"name": "lattice dynamics at Γ, starting from the crystal as relaxed in RPBE", "program": "our DFT code", "run_in": "RPBE", "as_run": ["Our DFT code calculated the vibrations at Γ by perturbation theory in RPBE, for the relaxed crystal."], "in_general": "The harmonic frequencies at the zone centre of the primitive cell are calculated in the ground state's own method and magnetic order, for a metal or an insulator. They leave out the longitudinal shift, anharmonicity and the rest of the zone, so they can't show that a crystal is stable. Against 15 or more crystals' measurements, r²SCAN's and HSE06's highest frequency was typically 2 or 3% off, more if soft. Our DFT code gives the force constants, or VASP the forces on displaced atoms, from which our own scripts take them. The scripts impose the crystal's symmetry and the acoustic sum rule, and find the modes."}, "notes": ["Our DFT code calculated the vibrations at Γ by perturbation theory in RPBE, for the relaxed crystal."], "values": {"lowest_optical_vibration_at_Γ_in_cm⁻¹": 70, "highest_vibration_at_Γ_without_the_longitudinal_shift_in_cm⁻¹": 864}, "structure": {"origin_choice": 2, "cell": {"a": 5.742, "c": 13.243}, "sites": [["Ba", "4a", 0, 0.25, 0.125], ["Mo", "4b", 0, 0.25, 0.625], ["O", "16f", 0.1119, 0.0163, 0.7]], "relaxed_in": "RPBE", "starting_structure": "a measured one from the Crystallography Open Database"}, "notes_on_the_results": {"notes": ["Optical vibrations at Γ in cm⁻¹, each with the element that has the largest share of its kinetic energy: 70 (×2, 92% Ba), 80 (50% Mo), 87 (×2, 49% Ba), 89 (54% Ba), 90 (×2, 48% Mo), 100 (72% Ba), 114 (×2, 91% O), 133 (100% O), 161 (×2, 88% O), 196 (100% O), 280 (84% O), 303 (100% O), 303 (98% O), 305 (×2, 81% O), 336 (93% O), 343 (×2, 87% O), 346 (100% O), 349 (98% O), 763 (×2, 77% O), 769 (80% O), 777 (×2, 77% O), 808 (78% O), 861 (100% O), 864 (100% O). In a polar crystal these are the transverse frequencies.", "Each element's frequency in cm⁻¹, if one of its atoms moved in every primitive cell, all in step, with the other atoms held, as a root mean square over sites and directions: Ba 76, Mo 391 and O 474. The root mean square of all the frequencies at Γ, with the three acoustic ones as zero, is 420 cm⁻¹."]}, "run_times": {"this_calculation": ["Our DFT code, RPBE DFPT Γ-point phonons with their ground state (12 atoms, 4×4×4 k-mesh): 50 s on 16 vCPUs (Intel Xeon)."]}}